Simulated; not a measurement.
{"film": "amorphous In–Sn–Zn oxide (In:Sn:Zn = 1:1:1)", "defect": "one added H", "series": "Added H atoms in amorphous In–Sn–Zn oxide (In:Sn:Zn = 1:1:1), from site to site", "method": "Plane-wave PAW DFT in our DFT code, at the one k-point (¼, ¼, ¼) and at the film's own fixed lattice. r²SCAN found the structures, with the middle of a smooth cutoff at 330 eV in the searches and then at 540 eV. HSE06, DD-PBE0 and HISS are single points at those structures, at 510 eV. DD-PBE0 has 1/ε∞ = 0.256 of exact exchange, by the film's calculated ε∞, and HISS is a double range-separated hybrid. An even number of electrons was relaxed without spin, and then tested for a lower magnetic state in r²SCAN, but in the hybrids only at saddles with a narrow gap. \"HSE06, relaxed\" is no single point, but has each structure converged again in HSE06. At each charge DFT relaxed starting structures about the site, and for a full shell that stayed there a learned potential proposed more. The lowest form at the site was taken, which needn't be the lowest in the cell. Where hops were searched, it then settled, step by step, into any lower minimum that it reaches with its electrons kept, either over less than 0.2 eV or, if that minimum is no hop away, by a way no higher than its lowest hop. Values are for the settled form unless they say otherwise. H was searched throughout one sphere, of radius 3.5 Å about an O, so its forms lie at different places. At +1 it's a hydroxyl. At −1 it was searched as H⁻ on metal, and separately as a hydroxyl beside two electrons that metals trap within 4.2 Å of the H, and a level takes the lower of those in each method unless it says otherwise. That second search mostly began by drawing two metals together as the O between them made way, or by making room for a lone pair on any Sn, Sb or Ge. It had no learned potential, hops or settling, so how fast its form arises is unknown, and charge 0 wasn't started from it. A hop moves an O or H by over 1.5 Å to another site, or changes what an H is bonded to. It keeps any trapped electrons at every minimum and saddle on its way, and in r²SCAN has a barrier back of at least 0.15 eV. Its barrier is r²SCAN's highest saddle over the start, with no zero-point energy or correction for images. Where it has several, those within 0.1 eV of that one were tested too, and some lower ones, as where its prefactor is large. Its rate adds the waiting time over any of them that lengthens the wait by a quarter or more in some method. An untested one may still be the slowest. A rate is along that one way, and counts no time in any minimum but the start. A hop's end may fall further. A single hop may be undone, so these aren't the activation energies of diffusion. Climbing-image nudged elastic bands (NEBs) ran towards the likeliest neighbouring minima. A saddle was sought at each hump, and any that converged was relaxed down both sides, until saddles, or NEBs with no hump, joined the two ends, or a few rounds had run. The lowest hops found are given, with each sort of end in turn. Rates are from harmonic transition-state theory with quantum modes and no thermal expansion, times Skodje and Truhlar's tunnelling factor for a parabolic barrier. A prefactor is one saddle's rate divided by exp(−barrier/kT), so it includes the zero-point energy, which the barrier leaves out. Every method's rate has r²SCAN's prefactor, in which any other mode within 15 cm⁻¹ of zero counts as 15. The modes are the whole cell's, at the lower cutoff. Structures and charges are r²SCAN's. A metal counts as bonded to O and to H within 2.65 and 2.45 Å for In, 2.6 and 2.35 Å for Sn and 2.5 and 2.25 Å for Zn. A bond to O is broken or made if it passes that by 0.15 Å on both sides. Coordinates are in Å from the O, the vacant site, the H or the middle of two H.", "film's_making": "The film is modelled by 6 cubic and periodic cells of 150 atoms, with no surface and no hydrogen of their own. They're fully oxidised (In at +3, Sn at +4, Zn at +2), so no cation dopes them, and they have no carriers. A learned potential cooled each from a melt, at 30 K/ps from 1,900 to 700 K, at no pressure. Its cations began mixed at random, and cells so small can't show whether they would separate. 1 more of this film's cells was dropped for beginning to crystallise. r²SCAN relaxed the cells to zero pressure, though a cube keeps a shear stress, mostly of 1 to 2 GPa, and aged them: it put a vacancy (neutral, and +2) or a proton at each O, or a hydride beside each metal atom, relaxed, undid that and relaxed again, and kept forms that were over 0.04 eV lower with no O–O or metal–metal bond. A wider search can still find lower ones. A sputtered or ALD film isn't made so, and its structure may differ.", "known_errors": "A random sample of defects was repeated, across some tens of amorphous oxides of In or Sn with various other cations. At the same structures, 55 r²SCAN barriers differed in VASP by 0.04 eV (root mean square; 5% of their mean). Against the RPA at the same structures, 227 barriers differed by 14% of their mean in r²SCAN, 8% in HSE06, 7% in DD-PBE0 and 18% in HISS (root mean squares). On average r²SCAN's were 7% lower, and HISS's 7% higher. The following tests are of the same methods in amorphous In–Ga–Zn oxides, and not in this film. At 34 sites r²SCAN's search was repeated with twice the effort and another seed. Of their 50 lowest barriers, 37 stayed within 0.05 eV. The rest moved by a median of 24%, and three several-fold, mostly as the defect began in another form. At the full cutoff and with opposite finite differences, 12 hops' r²SCAN prefactors moved by 0.08 of a decade (root mean square; 20%), but the harmonic approximation itself wasn't tested. Converged again in cells eight times as large, in r²SCAN at the lower cutoff, 61 barriers moved by 0.10 eV (root mean square; 12% of their mean), and most where the defect rearranges the film widely. Nine more had saddles whose filled level lay over r²SCAN's conduction edge or within 0.3 eV of it, and at least four of those ionised. Even with their electrons kept at the defect, the nine fell by 25% on average (17% in HSE06 at those structures), and two by over 75%. ", "lab_check": "Nothing that this method gives for defects in this film has been checked against measurements. Against six measured amorphous oxides with Sn or Mg, HSE06's gaps were on average 31% too narrow, and HISS's and DD-PBE0's 12 and 15% off (root mean squares). What follows is of the same method in oxides of In, Ga and Zn alone. We found no measurement of single hops in a film, or of H⁻'s, so only H⁺'s long-range diffusion was tested. For H⁺ in crystalline In₂O₃, HSE06's diffusivity at 450 °C was 6 times the measured one, within our bar of 30 times, but its activation energy was 44% (0.21 eV) too high, which misses our bar of 25%. In amorphous InGaZnO₄, HSE06's diffusivity (a geometric mean of eight cells) was off from four measured ones by a factor of 12 (from the logarithms' root mean square), within the bar of 30, being about 12 times too low at 100 °C and 19 times too high at 400. Its activation energy was 54% (0.44 eV) over the slope through those four, which misses the bar of 25%, and the other methods' were 46 to 68% over. The search was widened after the first comparison, in which HSE06 had a factor of 14 and 61%. The four are from one study, by way of a later paper's figure, of films rich in H whose ratio we took to be 1:1:1, and don't lie on one line: deuterium's slope up to 200 °C is 0.89 eV, and H's from 300 °C is 1.29. In crystalline ZnO, where we set no bar as measured slopes disagree, HSE06's diffusivity at 300 °C was about 85 times two measured ones, which traps may lower. Models of films' anneals and transistors' drift that were built on like calculations have missed their tests against measurements.", "cell": {"atoms": "In20 Sn20 Zn20 O90", "side_Å": 12.32, "film's_density_g/cm³": 6.49}, "site": "cell 4, site 146, an O that was chosen at random, apart from its cell's others", "charges": [{"charge": "+1", "start": {"hydrogen_is": "a hydroxyl", "hydrogen": [{"nearest_O_Å": 0.994, "next_O_Å": 1.75, "between_those_O_Å": 2.73, "nearest_O's_metals": "Sn at 2.10 Å (6 O), Zn at 2.12 Å (5 O), Zn at 2.22 Å (5 O)", "Bader_charge_e": 0.62}]}, "search": "37 relaxations at neighbouring places, 55 NEBs and 69 saddles", "hops": [{"hop": "the proton moves to another O", "saddles_on_the_way": 3, "H_moves_Å": [3.5], "film's_change": {"furthest_move": "Zn by 0.98 Å", "move_over_0.5_Å": "1 Zn", "bonds_broken": "3 Zn–O", "bonds_made": "2 Zn–O"}, "saddle": {"its_unstable_mode_moves_most": "H", "hydrogen": [{"nearest_O_Å": 1.209, "next_O_Å": 1.24, "between_those_O_Å": 2.4, "nearest_O's_metals": "Zn at 1.93 Å (4 O), Zn at 2.01 Å (4 O), In at 2.23 Å (6 O)", "Bader_charge_e": 0.6}], "atoms_within_3.5_Å_of_the_moving_H_xyz": "H 0.00 0.00 0.00; O -0.48 -1.02 -0.45; O 0.26 0.86 0.85; In -0.81 -1.00 1.76; Zn 0.00 0.89 -2.26; O -1.66 1.30 -1.24; Zn -2.35 -0.46 -0.90; O 1.17 -1.63 1.70; In 2.30 0.65 1.18; Zn -0.08 -2.83 -0.99; In 0.20 3.01 0.62; O 0.99 2.51 -1.50; O -2.86 -0.89 1.11; O 1.71 -0.08 -3.04", "imaginary_wavenumber_cm⁻¹": 990}, "end": {"hydrogen_is": "a hydroxyl", "hydrogen": [{"nearest_O_Å": 0.971, "next_O_Å": 2.07, "between_those_O_Å": 2.72, "nearest_O's_metals": "Zn at 1.94 Å (4 O), Zn at 2.08 Å (4 O), In at 2.24 Å (6 O)", "Bader_charge_e": 0.58}]}, "end_over_the_start_eV": {"r²SCAN": 0.59, "HSE06": 0.56, "DD-PBE0": 0.55, "HISS": 0.48, "HSE06, relaxed": 0.56}, "barrier_eV": {"r²SCAN": 0.79, "HSE06": 0.77, "DD-PBE0": 0.78, "HISS": 0.8, "HSE06, relaxed": 0.77}, "barrier's_range_across_methods": {"eV": 0.02, "percent_of_their_mean": 3}, "zero-point_change_eV": -0.12, "other_saddles_that_slow_it": [{"over_r²SCAN's_highest_eV": {"r²SCAN": -0.24, "HSE06": -0.24, "DD-PBE0": -0.24, "HISS": -0.3}, "imaginary_wavenumber_cm⁻¹": 217, "zero-point_change_eV": -0.01, "prefactor_THz": {"100 °C": 2.6, "250 °C": 2.7, "400 °C": 2.9}}], "rates": {"100 °C": {"prefactor_THz": 1600.0, "log10_of_the_rate_per_second": {"r²SCAN": 4.4, "HSE06": 4.6, "DD-PBE0": 4.6, "HISS": 4.4, "HSE06, relaxed": 4.6}, "range_in_decades": 0.3, "H's_rate_over_D's": 3.5}, "250 °C": {"prefactor_THz": 520.0, "log10_of_the_rate_per_second": {"r²SCAN": 6.8, "HSE06": 7.0, "DD-PBE0": 7.0, "HISS": 7.0, "HSE06, relaxed": 7.0}, "range_in_decades": 0.2, "H's_rate_over_D's": 2.1}, "400 °C": {"prefactor_THz": 290.0, "log10_of_the_rate_per_second": {"r²SCAN": 8.1, "HSE06": 8.3, "DD-PBE0": 8.2, "HISS": 8.3, "HSE06, relaxed": 8.3}, "range_in_decades": 0.2, "H's_rate_over_D's": 1.6}}, "notes": ["Its rates, and H's over D's (in r²SCAN), count the other saddle given too, while the barrier and the prefactor beside them are those of r²SCAN's highest alone. A height over it is from single points at both saddles, as the search left them, with spin tested only at a narrow gap. Relaxed HSE06 takes HSE06's."]}, {"hop": "the proton moves to another O", "saddles_on_the_way": 2, "H_moves_Å": [3.51], "film's_change": {"furthest_move": "O by 0.78 Å", "move_over_0.5_Å": "2 O", "bonds_broken": "1 In–O, 1 Sn–O and 1 Zn–O"}, "saddle": {"its_unstable_mode_moves_most": "H", "hydrogen": [{"nearest_O_Å": 1.184, "next_O_Å": 1.25, "between_those_O_Å": 2.41, "nearest_O's_metals": "Zn at 1.95 Å (4 O), Sn at 1.98 Å (5 O)", "Bader_charge_e": 0.61}], "atoms_within_3.5_Å_of_the_moving_H_xyz": "H 0.00 0.00 0.00; O 0.16 -0.38 -1.11; O -0.22 0.71 1.01; Sn -0.71 1.30 -1.68; O 0.94 2.28 -1.16; O 2.62 -0.73 0.20; Zn -0.18 -2.23 -1.66; In 2.45 1.36 -0.01; O -0.60 -2.75 0.43; In 0.44 0.05 2.91; In 1.52 -2.42 0.81; O -2.47 0.45 -1.98; O -1.85 2.57 -0.49; In -0.69 2.71 1.65; O 2.14 1.43 2.16", "imaginary_wavenumber_cm⁻¹": 854}, "end": {"hydrogen_is": "a hydroxyl", "hydrogen": [{"nearest_O_Å": 0.972, "next_O_Å": 2.11, "between_those_O_Å": 2.97, "nearest_O's_metals": "In at 2.16 Å (6 O), In at 2.29 Å (7 O)", "Bader_charge_e": 0.56}]}, "end_over_the_start_eV": {"r²SCAN": 0.7, "HSE06": 0.56, "DD-PBE0": 0.56, "HISS": 0.41, "HSE06, relaxed": 0.56}, "barrier_eV": {"r²SCAN": 1.08, "HSE06": 0.91, "DD-PBE0": 0.91, "HISS": 0.79, "HSE06, relaxed": 0.91}, "barrier's_range_across_methods": {"eV": 0.29, "percent_of_their_mean": 31}, "zero-point_change_eV": -0.07, "rates": {"100 °C": {"prefactor_THz": 63.0, "log10_of_the_rate_per_second": {"r²SCAN": -0.8, "HSE06": 1.5, "DD-PBE0": 1.5, "HISS": 3.1, "HSE06, relaxed": 1.5}, "range_in_decades": 3.9, "H's_rate_over_D's": 4.7}, "250 °C": {"prefactor_THz": 25.0, "log10_of_the_rate_per_second": {"r²SCAN": 3.0, "HSE06": 4.6, "DD-PBE0": 4.6, "HISS": 5.8, "HSE06, relaxed": 4.6}, "range_in_decades": 2.8, "H's_rate_over_D's": 2.9}, "400 °C": {"prefactor_THz": 15.0, "log10_of_the_rate_per_second": {"r²SCAN": 5.1, "HSE06": 6.4, "DD-PBE0": 6.3, "HISS": 7.3, "HSE06, relaxed": 6.4}, "range_in_decades": 2.2, "H's_rate_over_D's": 2.3}}}, {"hop": "the proton moves to another O", "saddles_on_the_way": 1, "H_moves_Å": [1.49], "film's_change": {"furthest_move": "In by 0.23 Å", "bonds_broken": "1 In–O"}, "saddle": {"its_unstable_mode_moves_most": "H", "hydrogen": [{"nearest_O_Å": 1.195, "next_O_Å": 1.32, "between_those_O_Å": 2.47, "nearest_O's_metals": "Zn at 2.16 Å (6 O), Sn at 2.18 Å (6 O), In at 2.39 Å (6 O)", "Bader_charge_e": 0.6}], "atoms_within_3.5_Å_of_the_moving_H_xyz": "H 0.00 0.00 0.00; O -0.32 1.04 -0.49; O 0.31 -0.88 0.92; O -0.67 -1.23 -1.77; Sn -0.71 0.43 2.11; In 2.04 1.44 -0.48; Sn -1.89 0.40 -1.86; O 0.87 1.65 2.00; O -2.46 -0.28 1.49; O 2.31 -0.27 -1.78; Zn 2.38 -1.68 0.85; Zn -0.22 -2.82 1.20; O 3.09 0.19 0.92; Sn 1.07 -1.36 -2.85; Zn -0.41 3.05 -1.28; O 1.00 -3.03 -1.22", "imaginary_wavenumber_cm⁻¹": 1097}, "end": {"hydrogen_is": "a hydroxyl", "hydrogen": [{"nearest_O_Å": 0.983, "next_O_Å": 1.98, "between_those_O_Å": 2.61, "nearest_O's_metals": "Zn at 2.12 Å (6 O), Sn at 2.20 Å (6 O), Sn at 2.49 Å (6 O)", "Bader_charge_e": 0.59}]}, "end_over_the_start_eV": {"r²SCAN": 0.89, "HSE06": 0.81, "DD-PBE0": 0.81, "HISS": 0.75, "HSE06, relaxed": 0.8}, "barrier_eV": {"r²SCAN": 1.1, "HSE06": 1.03, "DD-PBE0": 1.04, "HISS": 1.02, "HSE06, relaxed": 1.02}, "barrier's_range_across_methods": {"eV": 0.08, "percent_of_their_mean": 7}, "zero-point_change_eV": -0.12, "rates": {"100 °C": {"prefactor_THz": 800.0, "log10_of_the_rate_per_second": {"r²SCAN": 0.1, "HSE06": 1.0, "DD-PBE0": 0.9, "HISS": 1.1, "HSE06, relaxed": 1.1}, "range_in_decades": 1.0, "H's_rate_over_D's": 4.6}, "250 °C": {"prefactor_THz": 230.0, "log10_of_the_rate_per_second": {"r²SCAN": 3.8, "HSE06": 4.4, "DD-PBE0": 4.4, "HISS": 4.5, "HSE06, relaxed": 4.5}, "range_in_decades": 0.7, "H's_rate_over_D's": 3.0}, "400 °C": {"prefactor_THz": 130.0, "log10_of_the_rate_per_second": {"r²SCAN": 5.9, "HSE06": 6.4, "DD-PBE0": 6.3, "HISS": 6.5, "HSE06, relaxed": 6.4}, "range_in_decades": 0.6, "H's_rate_over_D's": 2.4}}}]}, {"charge": "−1", "start": {"hydrogen_is": "H on metal", "hydrogen": [{"nearest_O_Å": 2.37, "its_metals": "Sn at 1.70 Å (5 O)", "Bader_charge_e": -0.34}]}, "search": "22 relaxations at neighbouring places, 15 NEBs and 21 saddles", "hops": [{"hop": "from H on metal to a hydroxyl", "saddles_on_the_way": 1, "H_moves_Å": [1.51], "film's_change": {"furthest_move": "O by 0.29 Å"}, "saddle": {"its_unstable_mode_moves_most": "H", "hydrogen": [{"nearest_O_Å": 1.451, "its_metals": "Sn at 1.80 Å (5 O)", "Bader_charge_e": 0.03}], "atoms_within_3.5_Å_of_the_moving_H_xyz": "H 0.00 0.00 0.00; O -0.75 0.59 -1.09; Sn 0.72 -0.98 1.33; In 0.71 -0.09 -2.38; In -0.55 2.60 -0.34; O -0.94 0.19 2.56; O 0.63 2.30 1.45; O 0.14 -2.15 -1.84; O -0.33 -2.72 1.16; O -2.85 -0.76 0.57; Sn -2.82 0.24 -1.25; O 2.44 -1.88 0.50; O -2.56 1.91 0.19; O 2.62 -0.79 -2.04; O 1.66 1.75 -2.43", "imaginary_wavenumber_cm⁻¹": 622}, "end": {"hydrogen_is": "a hydroxyl", "hydrogen": [{"nearest_O_Å": 0.989, "next_O_Å": 2.46, "between_those_O_Å": 2.89, "nearest_O's_metals": "In at 2.13 Å (5 O), Sn at 2.22 Å (6 O), In at 2.23 Å (6 O)", "Bader_charge_e": 0.54}], "trapped_electrons": {"of_the_highest_filled_level": "Sn with 4 O has 28% (and gains 1.02 e)"}}, "end_over_the_start_eV": {"r²SCAN": -0.22, "HSE06": -0.29, "DD-PBE0": -0.29, "HISS": -0.16, "HSE06, relaxed": -0.28}, "barrier_eV": {"r²SCAN": 0.34, "HSE06": 0.33, "DD-PBE0": 0.35, "HISS": 0.43, "HSE06, relaxed": 0.35}, "barrier's_range_across_methods": {"eV": 0.1, "percent_of_their_mean": 28}, "zero-point_change_eV": -0.05, "rates": {"100 °C": {"prefactor_THz": 28.0, "log10_of_the_rate_per_second": {"r²SCAN": 8.9, "HSE06": 8.9, "DD-PBE0": 8.8, "HISS": 7.6, "HSE06, relaxed": 8.8}, "range_in_decades": 1.3, "H's_rate_over_D's": 1.9}, "250 °C": {"prefactor_THz": 18.0, "log10_of_the_rate_per_second": {"r²SCAN": 10.0, "HSE06": 10.0, "DD-PBE0": 9.9, "HISS": 9.1, "HSE06, relaxed": 9.9}, "range_in_decades": 1.0, "H's_rate_over_D's": 1.6}, "400 °C": {"prefactor_THz": 14.0, "log10_of_the_rate_per_second": {"r²SCAN": 10.6, "HSE06": 10.7, "DD-PBE0": 10.6, "HISS": 9.9, "HSE06, relaxed": 10.6}, "range_in_decades": 0.7, "H's_rate_over_D's": 1.5}}}, {"hop": "H moves among the metals", "saddles_on_the_way": 1, "H_moves_Å": [3.07], "film's_change": {"furthest_move": "O by 1.76 Å", "move_over_0.5_Å": "5 O and 1 Zn", "bonds_broken": "3 In–O, 1 Sn–O and 3 Zn–O", "bonds_made": "2 In–O, 1 Sn–O and 3 Zn–O"}, "saddle": {"its_unstable_mode_moves_most": "H", "hydrogen": [{"nearest_O_Å": 2.244, "its_metals": "Sn at 1.87 Å (6 O), Sn at 2.23 Å (5 O)", "Bader_charge_e": -0.41}], "atoms_within_3.5_Å_of_the_moving_H_xyz": "H 0.00 0.00 0.00; Sn 0.94 -0.70 -1.46; Sn -2.11 -0.69 0.16; O -0.76 -1.95 -0.80; O -0.76 0.78 2.05; O 0.98 1.71 -1.36; O 2.61 -0.45 -0.38; O -2.49 0.63 -1.33; In 2.25 -1.00 1.73; O -1.69 -1.67 1.99; O 2.23 1.11 1.92; O -0.26 -0.54 -3.09; In -0.24 3.23 -0.42; In 2.72 1.81 -0.02; O 1.66 -2.87 0.76; Zn -0.10 -3.42 0.34; O -2.08 2.72 0.53", "imaginary_wavenumber_cm⁻¹": 171}, "end": {"hydrogen_is": "H on metal", "hydrogen": [{"nearest_O_Å": 2.249, "its_metals": "Sn at 1.87 Å (6 O), In at 1.96 Å (5 O)", "Bader_charge_e": -0.43}]}, "end_over_the_start_eV": {"r²SCAN": 0.82, "HSE06": 0.88, "DD-PBE0": 0.89, "HISS": 1.01, "HSE06, relaxed": 0.87}, "barrier_eV": {"r²SCAN": 1.08, "HSE06": 1.15, "DD-PBE0": 1.16, "HISS": 1.3, "HSE06, relaxed": 1.15}, "barrier's_range_across_methods": {"eV": 0.22, "percent_of_their_mean": 19}, "zero-point_change_eV": -0.07, "rates": {"100 °C": {"prefactor_THz": 73.0, "log10_of_the_rate_per_second": {"r²SCAN": -0.7, "HSE06": -1.6, "DD-PBE0": -1.8, "HISS": -3.8, "HSE06, relaxed": -1.7}, "range_in_decades": 3.0, "H's_rate_over_D's": 1.4}, "250 °C": {"prefactor_THz": 48.0, "log10_of_the_rate_per_second": {"r²SCAN": 3.3, "HSE06": 2.6, "DD-PBE0": 2.5, "HISS": 1.1, "HSE06, relaxed": 2.6}, "range_in_decades": 2.2, "H's_rate_over_D's": 1.3}, "400 °C": {"prefactor_THz": 40.0, "log10_of_the_rate_per_second": {"r²SCAN": 5.5, "HSE06": 5.0, "DD-PBE0": 4.9, "HISS": 3.8, "HSE06, relaxed": 5.0}, "range_in_decades": 1.7, "H's_rate_over_D's": 1.2}}}]}], "note_on_the_runs": "A run of rough relaxations has up to four, with the time of all and the steps of the longest.", "run_times": ["rough r²SCAN relaxations of a search, in our DFT code, 17 runs (151 atoms): 101 to 826 s each on 4 vCPUs (AMD EPYC, Intel Xeon).", "rough r²SCAN bands, with their saddles and descents, in our DFT code, 70 runs (151 atoms): 201 to 4,562 s each on 4 vCPUs (AMD EPYC, Intel Xeon).", "r²SCAN saddle search and single point, in our DFT code, 5 runs (151 atoms): 170 to 487 s each on 8 vCPUs (AMD EPYC, Intel Xeon).", "single points in HSE06, DD-PBE0, HISS, with the search for lower states, in our DFT code, 10 runs (151 atoms): 545 to 1,792 s each on 16 vCPUs (AMD EPYC, Intel Xeon).", "HSE06 saddle search and single point, in our DFT code, 5 runs (151 atoms): 650 to 2,063 s each on 16 vCPUs (AMD EPYC, Intel Xeon).", "r²SCAN relaxation and single point, in our DFT code, 5 runs (151 atoms): 210 to 300 s each on 8 vCPUs (Intel Xeon).", "HSE06 relaxation and single point, in our DFT code, 5 runs (151 atoms): 286 to 825 s each on 16 vCPUs (AMD EPYC, Intel Xeon).", "the whole cell's rough r²SCAN force constants, by finite differences, in our DFT code, 7 runs (151 atoms): 2,734 to 5,023 s each on 16 vCPUs (AMD EPYC, Intel Xeon).", "the whole cell's rough r²SCAN force constants, by finite differences, in our DFT code, 2 runs (151 atoms): 186 to 187 s each on one H100.", "single points in r²SCAN, HSE06, DD-PBE0, HISS, with the search for lower states, in our DFT code, 3 runs (151 atoms): 46 to 84 s each on one H100."]}